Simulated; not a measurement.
{"fragment": "star-C4", "formula": "C4", "abbreviations": {"star-C4": "three bare carbon atoms around a fourth, C4"}, "face": "Ru(0001)", "about": "Part of a survey of atoms and small clusters of C, B, Si and P, some with N or O, which a precursor or co-reactant might leave in the thermal atomic layer deposition of Ru on itself. The slab was cut from the crystal at rev-vdW-DF2's lattice (a = 2.711, c = 4.276 Å), and is 6.4 Å thick, with its lowest 50% of atoms held. In rev-vdW-DF2's tests of this slab with Cl, CO and an adatom, a finer k-mesh than the energies' moved an energy of adsorption by up to 0.01 eV (0.5%), a wider cell (where the site was the same) by 0.01 eV (0.6%), and more held layers by 0.07 eV (3.3%), where the percentages are of those energies' mean size.", "method": "Plane-wave PAW DFT. rev-vdW-DF2 made the structures and vibrations, from starts that learned potentials proposed, and r²SCAN+rVV10, optB88-vdW and RPBE are single points on those structures. optB88-vdW is close kin to rev-vdW-DF2, so their agreement shows little, and RPBE has no dispersion, so it binds large fragments too weakly. A star marks what is adsorbed. Each fragment is alone in its cell on a clean face, where a film that grows is crowded and rough. Energies are electronic, with no zero-point energy unless they say so. The slab is Ru64, with its lowest 32 atoms held, in a cell of 1.02 nm² by 22.5 Å, with a dipole correction. Its k-mesh is 2×2 shifted for structures and 3×3 shifted for energies, which are extrapolated from a Gaussian smearing of 0.2 eV. Each energy had a search for lower electronic states. rev-vdW-DF2's also tested for a magnet, and the other methods have spin only where it found one. Free molecules and solids were relaxed in rev-vdW-DF2 too, in cells and meshes of their own, and each method has one cutoff for them and the slab. Atoms count as bonded within 1.22 times the sum of their covalent radii plus 0.1 Å, and hollows of different stacking aren't told apart. Wavenumbers are with the slab held still, so by the reduced mass the stretch of a bond to one of its atoms is too low, by up to about half where that atom is much the lighter.", "search": "The learned potential PET-MAD relaxed 112 starts, which were made by docking it at random sites. It then tried 64 changes to the lowest. Another learned potential relaxed 144 more starts. DFT relaxed 2 of the proposed structures.", "known_errors": ["Against 9 binding energies of H, O and small molecules on Ru, Rh and Ir, derived from measurements, the mean absolute error was 0.33 eV (29% of the mean size) in rev-vdW-DF2, 0.49 (43%) in r²SCAN+rVV10, 0.33 (29%) in optB88-vdW and 0.29 (25%) in RPBE. In rev-vdW-DF2, all of them were too strong. RPBE's error is mostly that of NH₃ and two alkanes, which it binds too weakly or not at all. In rev-vdW-DF2, 7 differences between them of over 0.2 eV (0.61 on average) were 25% off, and 100% had the right sign. So rev-vdW-DF2 missed our pass mark (0.2 eV and 25%, with differences under 50% off and 85% right in sign). Trends between faces are barely tested. No measured case had a halogen, a precursor or a large ligand, or was on Mo or a compound.", "No measured case had B, Si, P, a bare cluster or a C–C scission, and the error in an energy of formation grows with each atom.", "A random 75 early fragments were searched again, about three times as hard and from another seed. In rev-vdW-DF2 that found a state over 0.1 eV lower (3% of a mean formation energy) in 6 of them, by at most 0.8 eV. The larger ones among them had had about 50 to 65 starts on PET-MAD, where later ones have 112."], "first_starts_that_became_something_else_on_PET-MAD": {"CCCC*": 15, "cyclo[C(C)CC]*": 6}, "formation_energy_eV": {"reaction": "4 CH4(g) → star-C4* + 8 H2(g)", "rev-vdW-DF2": 6.05, "r²SCAN+rVV10": 6.64, "optB88-vdW": 6.28, "RPBE": 7.36, "range": "1.31 eV, 20% of their mean size (0.59 eV without RPBE)", "signs": "agree"}, "formation_energy_per_atom_eV": {"rev-vdW-DF2": 1.51, "r²SCAN+rVV10": 1.66, "optB88-vdW": 1.57, "RPBE": 1.84}, "in_rev-vdW-DF2": {"bonded": "C to 3 Ru (×3); C to 1 Ru", "bonds_to_the_slab_Å": {"C1–Ru(s)": [2.04, 2.04, 2.11], "C2–Ru(s)": [2.02], "C3–Ru(s)": [2.04, 2.04, 2.11], "C4–Ru(s)": [2.04, 2.04, 2.11]}, "own_bonds_Å": {"C1–C2": 1.51, "C2–C3": 1.51, "C2–C4": 1.51}, "bader_charge_e": -1.42, "bader_charges_e": {"C1": -0.46, "C2": -0.05, "C3": -0.46, "C4": -0.46}, "work_function_eV": {"clean": 5.3, "with_it": 5.51}, "d_band_centre_of_the_bonded_atoms_when_clean_eV": -1.46, "largest_move_of_a_slab_atom_Å": 0.26, "wavenumbers_cm-1": "351 351 424 522 522 525 599 599 690 893 936 937", "poses_and_their_eV_above_it_on_the_structures_mesh": [["C to 3 Ru (×3); C to 1 Ru", 0.0], ["C to 3 Ru (×3); C to 1 Ru", 0.72]], "structure_Å": "C1 0.00 0.00 1.29; C2 0.00 1.43 1.76; C3 -1.24 2.15 1.29; C4 1.24 2.15 1.29; Ru(s) 1.39 -0.93 0.12; Ru(s) 0.00 1.43 -0.26; Ru(s) -1.39 -0.93 0.12; Ru(s) -1.35 3.82 0.12; Ru(s) -2.74 1.41 0.12; Ru(s) 2.74 1.41 0.12; Ru(s) 1.35 3.82 0.12"}, "run_times": ["a search for a fragment's poses with the learned potential PET-MAD (68 atoms): 445 s on 16 vCPUs (Intel Xeon).", "relaxations with a learned potential, and not DFT (68 atoms): 15 s on one shared H100.", "rev-vdW-DF2 relaxation of a slab, 3 runs (64 to 68 atoms): 29 to 72 s each on 16 vCPUs (AMD EPYC, Intel Xeon).", "rev-vdW-DF2 single point on a slab, with a search for lower electronic states, 3 runs (64 to 68 atoms): 16 to 329 s each on 16 vCPUs (AMD EPYC).", "r²SCAN+rVV10 single point on a slab, with a search for lower electronic states, 2 runs (64 to 68 atoms): 130 to 372 s each on 16 vCPUs (AMD EPYC, Intel Xeon).", "optB88-vdW single point on a slab, with a search for lower electronic states, 2 runs (64 to 68 atoms): 32 to 206 s each on 16 vCPUs (AMD EPYC, Intel Xeon).", "RPBE single point on a slab, with a search for lower electronic states, 2 runs (64 to 68 atoms): 24 to 33 s each on 16 vCPUs (AMD EPYC).", "rev-vdW-DF2 force constants of an adsorbate by finite differences in the DFT code (68 atoms): 806 s on 16 vCPUs (Intel Xeon)."]}